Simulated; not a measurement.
{"formula": "Bi3In5S12", "space_group": "C2/m", "property": "point defect", "of": {"defect": "interstitial H"}, "method": {"name": "HSE06 supercell at one k-point, with the atoms held where r²SCAN left them after a search in PBEsol, and corrected for its size", "program": "VASP 6.6.1, with our DFT code for the band gap and the permittivities, and pydefect 0.10.1 for the correction", "known_error": "Hydrogen's levels were 0.09 eV from measured ones on average in eight semiconductors."}, "notes": ["Charges from +1 to −3 were calculated, in a supercell of 120 atoms whose images lie 11.7 Å apart. There, at one mean-value k-point, away from Γ, VASP relaxed 17 defect structures with PBEsol, and then, with r²SCAN, the best at each charge that the defect held. A relaxation stops, often at its first step in the second functional, once it is predicted to gain under 4 meV more in the first or 8 meV in the second, and that gain is counted. One that runs out of steps may have up to 50 meV left. The size correction (after Kumagai and Oba) uses a static permittivity of 28 to 62 by axis.", "Only its likeliest places were calculated, so a lower one may have been missed. Only the nearest neighbours are listed, so longer bonds may be left out.", "The remaining notes are on the crystal's structure and ground state.", "With spin–orbit coupling a gap in r²SCAN is usually too narrow, so it needn't be nearer the real one than the gap without."], "caution": "Some of these results are doubtful; see the notes after them.", "structure": {"cell": {"a": 33.423, "b": 3.892, "c": 14.464, "beta": 90.36}, "sites": [["Bi", "4i", 0.1344, 0, 0.4855], ["Bi", "4i", 0.3228, 0, 0.7699], ["Bi", "4i", 0.447, 0, 0.2902], ["In", "2a", 0, 0, 0], ["In", "2c", 0, 0, 0.5], ["In", "4i", 0.0698, 0, 0.22], ["In", "4i", 0.2179, 0, 0.9161], ["In", "4i", 0.3264, 0, 0.2799], ["In", "4i", 0.4022, 0, 0.0059], ["S", "4i", 0.0057, 0, 0.3187], ["S", "4i", 0.0621, 0, 0.9013], ["S", "4i", 0.1144, 0, 0.6816], ["S", "4i", 0.1251, 0, 0.1028], ["S", "4i", 0.193, 0, 0.3482], ["S", "4i", 0.2217, 0, 0.7372], ["S", "4i", 0.2277, 0, 0.0902], ["S", "4i", 0.3185, 0, 0.4591], ["S", "4i", 0.3376, 0, 0.1016], ["S", "4i", 0.397, 0, 0.6897], ["S", "4i", 0.4472, 0, 0.4729], ["S", "4i", 0.4661, 0, 0.8947]], "relaxed_in": "r²SCAN", "starting_structure": "a calculated one from the Materials Project"}, "values": {"host_band_gap_eV": 2.09, "stable_charges": [1, 0], "further_charges_may_be_stable": true, "transition_levels": [{"charges": "+1/0", "above_valence_band_eV": null, "below_conduction_band_eV": null}]}, "ground_state": {"method": "r²SCAN", "program": "our DFT code", "energy_above_hull_meV_per_atom": 10, "magnetic_order": "none"}, "notes_on_the_results": {"notes": ["VASP then ran HSE06 on five of the defect's structures and on the perfect cell, with the atoms held. Those are the states that were stable in r²SCAN or might become so, and the hybrid hasn't tested any other charge. The valence-band top is the perfect cell's highest level, moved by r²SCAN's step from its k-point to the true top, and the gap of 2.1 eV is HSE06's by our DFT code. These values leave out spin–orbit coupling, which narrows the ground state's gap by 0.12 eV.", "As the Fermi level rises through the gap, the defect's charge goes from +1 to 0. (+1/0) isn't settled: at a charge of 0, the search for a trapped electron found only one that has at most a quarter of its orbital on any one atom, and whose depth this method can't give. It isn't known whether the defect can turn negative.", "Counting from the valence-band top, the study from r²SCAN's energies, in the same gap, has (+1/0) not settled.", "At a charge of +1, it has 1 S at 1.35 Å.", "In HSE06 some of the charge is in a band at a charge of 0, so that state is left out.", "These further numbers aren't settled. A state at a charge of 0 isn't counted, since some of the charge is in a band. If it is counted, then by HSE06's own states, at +1, 0, −1, −2 and −3, (+1/0) lies 0.06 eV inside the conduction band. The energy of an electron in a wide orbital depends on the cell. At its one k-point, the perfect crystal's lowest empty level lies 0.16 eV above the conduction-band bottom, and the electron gains up to 0.05 eV by exchange with itself.", "The remaining notes are on the crystal's structure and ground state.", "The ground state's band edges weren't searched for again with spin–orbit coupling, so its gap with that may be too wide.", "Spin–orbit coupling narrows the gap in r²SCAN little, if at all. In our tests on such compounds of Pb, Bi or Po, that gap was typically 20 to 30% narrower than HSE06's, which may itself be too wide."]}, "run_times": {"this_property": ["Our DFT code, r²SCAN single point (40 atoms, 20 k-points): 7 s on 16 vCPUs (AMD EPYC).", "Our DFT code, HSE06 single point with band energies (40 atoms, 10 k-points, bands at 4 k-points): 4.7 min on 32 vCPUs (AMD EPYC).", "Our DFT code, r²SCAN single point with band energies (40 atoms, 40 k-points, bands at 4 k-points): 12 s on 16 vCPUs (AMD EPYC).", "Our DFT code, r²SCAN DFPT Γ-point phonons, permittivity and Born charges with their ground state (40 atoms, 40 k-points, further k-points of its own for the field's response): 10 min on 16 vCPUs (AMD EPYC).", "Our DFT code, r²SCAN DFPT Γ-point phonons with their ground state (40 atoms, 96 k-points): 39 min on 16 vCPUs (AMD EPYC).", "pydefect, finite-size charge corrections, 27 runs: 2 to 4 s each on 4 vCPUs, summing to 73 s.", "Its runs, timed or not, include those on the perfect crystal, and the semilocal search for the defect's structures."]}}